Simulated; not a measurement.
{"formula": "BiSbSeBr", "space_group": "R-3m", "property": "electric field gradients and quadrupole couplings", "method": {"name": "r²SCAN+rVV10", "program": "dft", "known_error": "In our tests on 74 crystals, 83 quadrupole couplings of various elements lay typically 10% from the measured ones, and within 25% four times in five, though small ones can be far off."}, "notes": ["The gradients are for atoms at rest. Vzz is the tensor's principal value of largest size. A coupling is the size of eQVzz/h, for the isotope's tabulated quadrupole moment Q (Stone, IAEA, INDC(NDS)-0833, 2021, and for Bi arXiv:2503.19488). The gradients are calculated with harder PAW data than usual, which can change the gradients at elements other than Bi by about a tenth.", "Spin–orbit coupling is left out, which can move the gradients at and beside Bi and Sb. In our tests it moved some heavy elements' by next to nothing, and Bi's in Bi₂Se₃ by over half.", "The remaining notes are on the crystal's structure and ground state.", "Without spin–orbit coupling, the gap in r²SCAN+rVV10 of a compound of Pb, Bi or Po can be far wider than the real one, as it is in PbTe and Bi₂Te₃.", "With spin–orbit coupling a gap in r²SCAN+rVV10 is usually too narrow, so it needn't be nearer the real one than the gap without."], "values": {"sites": {"Bi": {"Vzz_1e21_V_per_m2": 1.97, "asymmetry": 0.0, "Vzz_axis": "along c", "isotope": "209Bi", "quadrupole_coupling_size_MHz": 20.1, "highest_NQR_line_MHz": 3.34}, "Sb": {"Vzz_1e21_V_per_m2": -11.6, "asymmetry": 0.0, "isotope": "121Sb", "quadrupole_coupling_size_MHz": 153, "highest_NQR_line_MHz": 45.9}, "Se": {"Vzz_1e21_V_per_m2": -4.14, "asymmetry": 0.0}, "Br": {"Vzz_1e21_V_per_m2": 7.71, "asymmetry": 0.0, "isotope": "79Br", "quadrupole_coupling_size_MHz": 57.5, "highest_NQR_line_MHz": 28.8}}}, "structure": {"cell": {"a": 4.136, "c": 52.639}, "sites": [["Bi", "6c", 0, 0, 0.0565], ["Sb", "6c", 0, 0, 0.1818], ["Se", "6c", 0, 0, 0.3061], ["Br", "6c", 0, 0, 0.4263]], "relaxed_in": "r²SCAN+rVV10", "starting_structure": "a calculated one, made by putting other elements into a structure from the Materials Project or the Crystallography Open Database and relaxing it with the learned potential PET-OMat"}, "ground_state": {"method": "r²SCAN+rVV10", "program": "dft", "energy_above_hull_meV_per_atom": 24, "magnetic_order": "none"}, "notes_on_the_results": {"notes": ["By Löwdin's projections, Bi's p orbital along the axis of Vzz holds 0.74 electrons, and the two across it 0.76 each on average. These counts move charge from anions to cations, so they compare only between sites with like neighbours, and to about 0.03 electron. In our tests an imbalance of under 0.2 electron followed the gradient poorly.", "The remaining notes are on the crystal's structure and ground state.", "Spin–orbit coupling takes the ground state's density of states at the Fermi level from 0.00 to 0.13 per eV per atom."]}, "run_times": {"this_property": ["r²SCAN+rVV10 single point with electric field gradients (8 atoms, 196 k-points, 800 eV cutoff): 2.1 min on 4 vCPUs (Intel Xeon).", "r²SCAN+rVV10 single point (8 atoms, 196 k-points): 24 s on 4 vCPUs (Intel Xeon).", "Together these used 9.9 vCPU-minutes."]}}